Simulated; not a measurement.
{"formula": "MgMo3S4", "space_group": "P-1", "property": "Bader charges", "method": {"name": "r²SCAN, with Bader's analysis of the density", "program": "our DFT code", "known_error": "In our tests on over 100 crystals, our DFT code's and VASP's mean charges of an element differed by 0.01 e in the median, and by about 0.3 e at most, in perchlorates, where our DFT code's match a calculation with all the electrons."}, "notes": ["Sites are numbered by element in the order of the structure's list, and are given only where an element's atoms differ by 0.05 e or more.", "A Bader charge is not an oxidation state: in a salt it's usually smaller, and in an alloy it also counts how the atoms share the space.", "Our own script averages the atoms' charges, and gives any maximum of the density on a bond between two like atoms of a non-metal or metalloid to those atoms.", "The remaining notes are on the crystal's structure and ground state.", "The gap in r²SCAN is typically 20 to 30% too narrow, by our tests."], "caution": "The crystal's structure or ground state is in some doubt; see the notes after the results.", "structure": {"cell": {"a": 6.691, "b": 6.627, "c": 6.571, "alpha": 98.09, "beta": 90.94, "gamma": 100.07}, "sites": [["Mg", "2i", 0.1026, 0.291, -0.0169], ["Mo", "2i", 0.2359, 0.0313, 0.4164], ["Mo", "2i", 0.3962, 0.7282, 0.5411], ["Mo", "2i", 0.4562, 0.0957, 0.7694], ["S", "2i", 0.1128, 0.8767, 0.7312], ["S", "2i", 0.2101, 0.673, 0.2027], ["S", "2i", 0.2894, 0.3616, 0.636], ["S", "2i", 0.402, 0.2061, 0.1441]], "relaxed_in": "r²SCAN", "starting_structure": "a calculated one from the Materials Project"}, "values": {"mean_charges_e": {"Mg": 1.7, "Mo": 0.95, "S": -1.14}, "charges_of_unlike_sites_e": {"Mo1": 0.92, "Mo2": 0.98, "Mo3": 0.95, "S1": -1.17, "S2": -1.23, "S3": -1.05, "S4": -1.11}, "mean_basin_volumes_Å3": {"Mg": 6.0, "Mo": 13.4, "S": 24.0}}, "ground_state": {"method": "r²SCAN", "program": "our DFT code", "energy_above_hull_meV_per_atom": 0, "magnetic_order": "none"}, "notes_on_the_results": {"notes": ["The remaining notes are on the crystal's structure and ground state.", "The crystal's relaxation moved far from the starting structure."]}, "run_times": {"this_property": ["Our DFT code, r²SCAN single point with Bader charges (16 atoms, 144 k-points): 18 s on 16 vCPUs (AMD EPYC)."]}}